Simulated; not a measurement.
{"formula": "C14H14MnN10", "space_group": "P2_1/c", "property": "surface energy and band edges", "of": {"face": "(1 0 0)", "terminations": ["N, with N at 0.37 Å, N (out of HN) at 0.72 Å and Mn at 1.32 Å beneath it as cut", "H (out of HN), with C at 0.91 Å, N at 1.09 Å, H at 1.59 Å, C at 1.82 Å, C at 2.23 Å, H at 2.35 Å, H at 2.82 Å, C at 2.98 Å, C at 3.18 Å, H at 3.65 Å, C at 3.75 Å, C at 3.92 Å, H at 4.08 Å, H at 4.58 Å, N at 4.82 Å, N at 5.66 Å, H at 5.90 Å, H at 6.40 Å, C at 6.56 Å, C at 6.74 Å, H at 6.83 Å, C at 7.30 Å, C at 7.51 Å, H at 7.67 Å, H at 8.13 Å, C at 8.26 Å, C at 8.67 Å, H at 8.89 Å, N at 9.40 Å, C at 9.57 Å, N at 9.82 Å, N at 10.19 Å, HN at 10.51 Å and Mn at 11.14 Å beneath it as cut"]}, "method": {"name": "r²SCAN+rVV10 on a slab, with HSE06 for the band edges that are marked so", "program": "dft", "known_error": "Magnets with a gap are untested, and on ten faces of other crystals ionisation energies were on average 0.8 eV too low in r²SCAN and 0.4 eV off in HSE06, and up to 1.7 and 1.1 too low."}, "notes": ["The slab was started in the crystal's magnetic order, and no other was tried at the face.", "The band edges are the crystal's own, and leave out the face's states in the gap, which either side may hold.", "The moments are sizes, for each element's outermost atoms, however deep those lie. Each is within a sphere whose radius is about 0.4 of its atom's shortest bond, so a change in that bond at the face changes the value by that alone.", "The cut isn't flat, but goes round some atoms.", "The cut breaks 3.0 Mn–N (2.25 Å) bonds per nm², for the two new faces together.", "The slab's two sides differ, so its energy and stress are their means, and any pair of numbers is in the order of the terminations.", "The slab's atoms weren't shaken in DFT, so any distortion that orders the orbitals at the face may have been missed. In our tests with a U on six faces whose ions have a choice of orbitals, shaking lowered two surface energies, by 12 and 23%.", "The slab is bare and stoichiometric. A learned potential (PET-OMat) chose its cut and starting positions, from which r²SCAN+rVV10 relaxed it, with its middle held. A reconstruction may have been missed.", "The remaining notes are on the crystal's structure and ground state.", "r²SCAN makes azides too stable beside N₂. So an azide can seem stable though the real one would release energy by giving off N₂.", "Without a U, the gap in r²SCAN+rVV10 of a compound with moments on an open d shell can be several times too narrow.", "r²SCAN+rVV10 can choose the wrong magnetic order, or give one to a crystal that really has none."], "caution": "The crystal's structure or ground state is in some doubt; see the notes after the results.", "values": {"mean_surface_energy_J_per_m2": 0.29, "ionisation_energy_eV": [6.07, 4.49], "electron_affinity_eV": [5.3, 3.72], "ionisation_energy_hse06_eV": [6.94, 5.29], "electron_affinity_hse06_eV": [5.01, 3.36], "filled_surface_states_above_valence_top_eV": 0.39, "mean_tensile_surface_stress_averaged_over_directions_N_per_m": 0.3, "outer_atoms_move_out_from_slab_middle_A": [{"N": -0.17}, {"H": -0.1}], "moment_within_spheres_of_topmost_atoms_μB": [{"Mn": 3.96}, {"Mn": 4.07}], "their_moment_within_spheres_in_the_crystal_μB": [{"Mn": 4.07}, {"Mn": 4.07}]}, "structure": {"cell": {"a": 12.045, "b": 8.466, "c": 7.835, "beta": 101.79}, "sites": [["Mn", "2a", 0, 0, 0], ["C", "4e", 0.1325, 0.1781, 0.5375], ["C", "4e", 0.2095, 0.0654, 0.6166], ["C", "4e", 0.2443, 0.1198, 0.1709], ["C", "4e", 0.3079, 0.1135, 0.7317], ["C", "4e", 0.3254, 0.2235, 0.2552], ["C", "4e", 0.3732, 0.6733, 0.2802], ["C", "4e", 0.388, 0.5026, 0.328], ["N", "4e", 0.0502, 0.5949, 0.758], ["N", "4e", 0.0806, 0.7126, 0.8313], ["N", "4e", 0.1115, 0.6722, 0.4112], ["N", "4e", 0.1475, 0.167, 0.0656], ["N", "4e", 0.4645, 0.055, 0.9534], ["H", "4e", 0.0555, 0.1421, 0.4486], ["H", "4e", 0.1905, 0.5583, 0.0916], ["H", "4e", 0.2548, -0.0069, 0.1875], ["H", "4e", 0.2943, 0.7158, 0.3134], ["H", "4e", 0.3649, 0.6901, 0.1399], ["H", "4e", 0.4015, 0.1803, 0.3406], ["H", "4e", 0.4442, 0.7423, 0.3498]], "relaxed_in": "r²SCAN+rVV10", "starting_structure": "a measured one from the Crystallography Open Database", "slab": {"atoms": 156, "thickness_A": 23.6, "surface_cell": {"a": 7.83, "b": 8.47, "gamma": 90.0}}}, "ground_state": {"method": "r²SCAN+rVV10", "program": "dft", "energy_above_hull_meV_per_atom": 280, "magnetic_order": "antiferromagnetic"}, "notes_on_the_results": {"notes": ["The remaining notes are on the crystal's structure and ground state.", "Its volume ends 8% smaller than in the measured structure from which it began."]}, "run_times": {"this_property": ["The learned potential PET-OMat, first guess at the structure, which DFT may not use (78 atoms): 46 s on 4 vCPUs (AMD EPYC).", "The learned potential PET-OMat, screening and relaxations of candidate slabs, 5 runs: from 9 s (at most 96 atoms) to 26 min (at most 200 atoms, 8 faces) on 16 vCPUs (AMD EPYC), summing to 55 min.", "r²SCAN+rVV10 single point, 13 runs (spin-polarised): from 16 s (78 atoms, 6 k-points, cell with vacuum) to 13 min (234 atoms, 9 k-points, cell with vacuum) on 16 vCPUs, summing to 57 min.", "r²SCAN+rVV10 single point (234 atoms, 25 k-points, spin-polarised, cell with vacuum): 15 min on 32 vCPUs (Intel Xeon).", "r²SCAN+rVV10 relaxation in a fixed cell, 4 runs (spin-polarised, cell with vacuum): from 2.9 min (78 atoms, 9 k-points, 9 steps) to 8.6 min (156 atoms, 6 k-points, 21 steps) on 16 vCPUs, summing to 23 min.", "r²SCAN+rVV10 single point with band energies, 3 runs (spin-polarised): from 12 s (78 atoms, 12 k-points, bands at 1 k-point) to 8.2 min (156 atoms, 16 k-points, bands at 20 k-points, cell with vacuum) on 16 vCPUs, summing to 9.0 min.", "HSE06 single point with band energies (78 atoms, 12 k-points, bands at 4 k-points, spin-polarised): 2.5 min on 32 vCPUs (Intel Xeon).", "HSE06 single point (78 atoms, 6 k-points, spin-polarised, cell with vacuum): 2.9 min on 16 vCPUs (AMD EPYC).", "Together these used 49 vCPU-hours.", "These runs were for 4 cuts of its faces together."]}}